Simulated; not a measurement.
{"property": "core-level binding energies and their shifts (XPS)", "surface": "bare anatase TiO₂(101)", "species": "SiMe2(NMe2)2 (bis(dimethylamino)dimethylsilane), adsorbed whole. 2 of its N are each bonded to 1 Ti of the surface.", "structure_from": "r²SCAN+rVV10 in our DFT code relaxed it, after a search with a learned potential. It's the lowest structure found in which the adsorbate stays whole, and its reactions, which may lead lower, weren't searched for. In that functional it lies at -1.56 eV from the clean slab and the free adsorbate.", "series": ["Core levels after adsorption of SiMe2(NMe2)2 on bare oxides, changing the oxide"], "slab": "The slab was cut from the bulk crystal, with 4 corrugated layers, of which the lowest is held. Its back is bare and relaxed. Here its cell has 96 O, 48 Ti, Si, 6 C, 18 H and 2 N in all, on 1.16 nm², which makes 0.86 of the added species per nm².", "definition": "A binding energy is the energy that takes one electron out of that atom's core shell, with the other electrons relaxed and the nuclei held, as in the main line of an X-ray photoelectron spectrum (XPS). It counts from the clean face's vacuum level, with the substrate's own lines held where they are on the clean face, as spectra are aligned in practice. A measured spectrum counts from the sample's Fermi level, and so lies several eV lower, so it's the distances between the lines here, the substrate's included, that compare with one. A shift is this line less the other, so that a positive one is a higher binding energy. Its initial-state part is the change in the depth of the shell's Kohn–Sham level without a hole, and its final-state part is the rest, which is negative where the hole is better screened. Satellites, multiplets and vibrations are left out.", "method": "Plane-wave PAW DFT in VASP 6.6.1, in r²SCAN, HSE06 and PBEsol, all on that one structure, with a cutoff of 450 eV, real-space projectors, Gaussian smearing of 0.05 eV, the Γ point, and the Coulomb kernel cut off across the vacuum. The PAW files are O, Ti_sv, Si_GW, C, H and N_GW. Each energy is the difference of two self-consistent total energies, with and without the hole (ΔSCF). The hole is spherical and has no spin, and the rest of the core is frozen. The runs have no spin. The electron leaves the slab. Our own classical correction turns the thin slab, with a hole in every cell, into a thick solid with one hole. It treats the hole as a charge in a layered dielectric (after Komsa and Pasquarello, Phys. Rev. Lett. 110, 095505, 2013), whose permittivity is the slab's own answer to a field in r²SCAN. With a hole the bands' fillings are held, with few or no empty bands, so VASP's warnings of too few bands and of their order are expected. The energy is minimised until a step gains under 3 meV, or for at most 16 steps (twice, if those still gain over 30), in PBEsol from the ground state's orbitals, and then in each other functional from the last one's. That aims at the state which grows out of the ground state, though where the hole pulls an empty level down, electrons can drift into it. Charges are Bader's, from critic2, and count the hole's own. They're only a rough guide to a shift, since a hole makes its atom's basin swell, and the border between two atoms of one element moves easily. So a species' gain of Bader electrons overstates what the hole draws from the slab, most of all where its atom is bonded to the surface. A bond here is a distance within about 0.4 Å of the sum of two covalent radii.", "scale": "The calculation gives only differences, so each functional is made to match one measured line of each element, which no shift depends on: Si 2p3/2 at 107.1 eV in SiH4 gas (our estimate from the 107.3 eV that Ozaki et al., 2016 give for Si 2p, which we take for the doublet's centre); N 1s at 405.52 eV in NH3 gas (as given by Jana and Herbert, 2023); C 1s at 290.84 eV in CH4 gas (as given by Wang and Chong, 2025); Ti 2p3/2 at 453.8 eV from the Fermi level in titanium (as given by the X-Ray Data Booklet), with HSE06 made to match r²SCAN on TiCl4 gas instead; O 1s at 539.9 eV in H2O gas (as given by Ozaki et al., 2016). ", "known_errors": "Our lab check was on OH, water and small molecules on oxides, half of them on TiO₂. r²SCAN missed 14 measured shifts between two lines of one element in one sample by 0.30 eV on average, or 11% of their mean size (HSE06 by 0.31 eV and PBEsol by 0.29 eV), and by 1.1 at most, and had the right sign in 14 of the 14 of 0.2 eV or more. It missed 4 distances between lines of unlike elements by 0.34 eV on average, or 0.16% (HSE06 by 0.26 eV and PBEsol by 0.53 eV), and by 0.5 at most. That met our own marks. It had no case like this one, with such a species on this sort of substrate, so these values' errors may be larger. A transition metal's own line in a compound is less sure: r²SCAN missed 6 measured shifts of Ti, Cr, Fe and Co between gases by 0.45 eV on average, or 18% (HSE06 by 0.30 eV). The scale of Ti is set in a metallic crystal, and carries over to other materials less well. On such scales r²SCAN's binding energies of gases were off from measurements by -0.1 to +0.1 eV for Sn, -1.2 to -0.3 eV for Ti, -1.1 to -0.3 eV for Cr, +0.3 to +0.4 eV for Fe and +0.2 to +0.9 eV for Co (at most 0.3%), and no other element was tested. A distance between such a line and another element's has that error too, and shifts between like compounds should be surer. On the molecules by which we chose the PAW files, r²SCAN's shifts differed on average from those of all-electron PySCF, whose whole core relaxes, by 0.18 eV for Si (7%; 6 molecules; 0.11 eV in the final-state part alone), 0.04 eV for N (1%; 8 molecules; 0.02 eV in the final-state part alone), 0.05 eV for C (1%; 10 molecules; 0.03 eV in the final-state part alone), 0.09 eV for Ti (3%; 3 molecules; 0.10 eV in the final-state part alone) and 0.03 eV for O (2%; 8 molecules; 0.05 eV in the final-state part alone). In tests on a few insulators and semiconductors, a line moved by 0.03 eV on average and 0.16 at most with the holes twice as far apart, at the same coverage (21 holes, in PBEsol); by 0.03 eV on average and 0.10 at most with a thicker slab (9 holes, in PBEsol); by 0.01 eV on average and 0.08 at most with a finer k-mesh (15 holes, in PBEsol); by 0.03 eV on average and 0.13 at most with a cutoff of 600 eV and exact projectors (9 holes, in r²SCAN). Between our thin slabs of one compound, the distance of the substrate's own lines from each other varies by up to about 0.4 eV (0.7 in SrTiO₃). No shift of a surface species from a free molecule was checked against measurements, and such a one also has the error of the face's vacuum level. The lines are for this coverage, and include the field of the species in the other cells. In three PBEsol tests outside metals, a quarter of the coverage moved a line by 0.14 to 0.37 eV, or 14 to 27% of the species' change to the vacuum level. A line also depends on its structure: bonds 0.02 Å shorter moved one molecule's Hf 4f by 0.22 eV.", "substrate": {"about": "Its own lines are of a hole on one atom near the clean slab's middle, which is only 6 Å under its outermost atoms, moved by their initial-state shifts to the mean of that element's atoms there.", "binding_energy_eV": {"Ti 2p3/2": {"r²SCAN": 463.4, "HSE06": 463.7, "PBEsol": 462.98}, "O 1s": {"r²SCAN": 535.58, "HSE06": 535.64, "PBEsol": 535.67}}, "electronic_permittivity_in_the_slab's_middle_in_r²SCAN": 5.4, "change_of_the_vacuum_level_from_the_clean_face's_in_r²SCAN_eV": -1.35}, "lines": [{"line": "Si 2p3/2", "atom": "Si1", "which_is": "Si in SiMe2(NMe2)2, bonded to 2 N and 2 C", "atoms_like_it_with_itself": 1, "bond_lengths_ang": {"N": [1.82, 1.82], "C": [1.86, 1.88]}, "height_over_the_clean_face's_outermost_heavy_atom_ang": 2.4, "binding_energy_eV": {"r²SCAN": 106.97, "HSE06": 107.06, "PBEsol": 106.89}, "shifts": [{"from": "free SiMe2(NMe2)2's Si bonded to 2 N and 2 C", "eV": {"r²SCAN": 1.03, "HSE06": 1.09, "PBEsol": 0.98}, "initial-state_part_in_r²SCAN_eV": 2.24, "final-state_part_in_r²SCAN_eV": -1.21}], "in_r²SCAN": {"bader_charge_without_and_with_the_hole_e": [2.9, 2.22], "species'_gain_of_bader_electrons_with_the_hole": 0.15, "correction_for_the_hole's_images_already_included_eV": 3.7}}, {"line": "N 1s", "atom": "N2", "which_is": "N in SiMe2(NMe2)2, bonded to 2 C and Si, and to Ti of the surface", "atoms_like_it_with_itself": 2, "bond_lengths_ang": {"C": [1.49, 1.49], "Si": [1.82], "surface Ti": [2.42]}, "height_over_the_clean_face's_outermost_heavy_atom_ang": 1.7, "binding_energy_eV": {"r²SCAN": 404.62, "HSE06": 404.72, "PBEsol": 404.71}, "shifts": [{"from": "free SiMe2(NMe2)2's N bonded to 2 C and Si", "eV": {"r²SCAN": 0.96, "HSE06": 1.04, "PBEsol": 0.9}, "initial-state_part_in_r²SCAN_eV": 2.5, "final-state_part_in_r²SCAN_eV": -1.54}], "in_r²SCAN": {"bader_charge_without_and_with_the_hole_e": [-1.46, -1.3], "species'_gain_of_bader_electrons_with_the_hole": 0.17, "correction_for_the_hole's_images_already_included_eV": 3.6}}, {"line": "C 1s", "atom": "C3", "which_is": "C in SiMe2(NMe2)2, bonded to 3 H and N", "atoms_like_it_with_itself": 4, "bond_lengths_ang": {"H": [1.08, 1.09, 1.1], "N": [1.49]}, "height_over_the_clean_face's_outermost_heavy_atom_ang": 1.9, "binding_energy_eV": {"r²SCAN": 290.84, "HSE06": 290.89, "PBEsol": 290.77}, "shifts": [{"from": "free SiMe2(NMe2)2's C bonded to 3 H and N", "eV": {"r²SCAN": -0.2, "HSE06": -0.16, "PBEsol": -0.25}, "initial-state_part_in_r²SCAN_eV": 1.13, "final-state_part_in_r²SCAN_eV": -1.33}], "in_r²SCAN": {"bader_charge_without_and_with_the_hole_e": [0.23, -0.82], "species'_gain_of_bader_electrons_with_the_hole": 0.13, "range_of_the_like_atoms'_initial-state_shifts_from_this_one_eV": [0.0, 0.27], "correction_for_the_hole's_images_already_included_eV": 3.6}}, {"line": "C 1s", "atom": "C4", "which_is": "C in SiMe2(NMe2)2, bonded to 3 H and Si", "atoms_like_it_with_itself": 2, "bond_lengths_ang": {"H": [1.09, 1.09, 1.09], "Si": [1.86]}, "height_over_the_clean_face's_outermost_heavy_atom_ang": 2.4, "binding_energy_eV": {"r²SCAN": 289.81, "HSE06": 289.87, "PBEsol": 289.82}, "shifts": [{"from": "free SiMe2(NMe2)2's C bonded to 3 H and Si", "eV": {"r²SCAN": 0.23, "HSE06": 0.27, "PBEsol": 0.18}, "initial-state_part_in_r²SCAN_eV": 1.35, "final-state_part_in_r²SCAN_eV": -1.12}], "in_r²SCAN": {"bader_charge_without_and_with_the_hole_e": [-0.73, -1.41], "species'_gain_of_bader_electrons_with_the_hole": 0.1, "range_of_the_like_atoms'_initial-state_shifts_from_this_one_eV": [0.0, 0.29], "correction_for_the_hole's_images_already_included_eV": 3.69}}, {"line": "Ti 2p3/2", "atom": "Ti5", "which_is": "surface Ti bonded to 5 O, and to N of the species", "atoms_like_it_with_itself": 2, "bond_lengths_ang": {"O": [1.84, 1.87, 1.94, 1.98, 2.06], "species N": [2.42]}, "height_over_the_clean_face's_outermost_heavy_atom_ang": -0.7, "doubt": "Its energy was slow to settle, probably as electrons drifted into a level that the hole pulls down. So every functional's value may include some or all of that transfer, and a measured line may be split, or lie higher. ", "binding_energy_eV": {"r²SCAN": 463.29, "HSE06": 463.57, "PBEsol": 462.88}, "shifts": [{"from": "the substrate's own line", "eV": {"r²SCAN": -0.11, "HSE06": -0.13, "PBEsol": -0.1}, "initial-state_part_in_r²SCAN_eV": -0.12, "final-state_part_in_r²SCAN_eV": 0.01}], "in_r²SCAN": {"bader_charge_without_and_with_the_hole_e": [2.29, 2.06], "correction_for_the_hole's_images_already_included_eV": 3.27}}], "agreement_of_the_functionals": {"shifts_whose_sign_they_agree_on": 5, "shifts_whose_sign_they_disagree_on": 0, "their_mean_span": "0.09 eV, or 18% of the shifts' mean size"}, "clean_face's_top_atoms'_binding_energies_in_r²SCAN_eV": ["Ti bonded to 5 O, 0.9 Å deep: 463.26", "Ti bonded to 6 O, 1.4 Å deep: 463.46"], "structure": {"about": "In Å, with z along the outward normal. The atoms with lines are numbered, and the rest of the species and the slab's nearest atoms follow.", "cell_ang": [[11.325, 0.0, 0.0], [0.0, 10.247, 0.0], [0.0, 0.0, 28.0]], "atoms": ["Si1 0.00 0.00 0.00", "N2 -1.55 -0.63 -0.72", "C3 1.78 -2.06 -0.45", "C4 0.00 1.86 -0.03", "Ti5 -1.87 -0.17 -3.07", "H -0.90 2.23 0.45", "H 0.86 2.23 0.53", "H 0.04 2.25 -1.04", "C 0.00 -0.55 1.80", "H 0.88 -0.15 2.31", "H 0.00 -1.63 1.94", "H -0.88 -0.14 2.31", "N 1.55 -0.62 -0.71", "C 2.68 0.10 -0.06", "H 1.78 -2.28 0.62", "H 1.03 -2.67 -0.95", "H 2.75 -2.35 -0.85", "H 2.70 -0.10 1.02", "H 2.63 1.16 -0.25", "H 3.62 -0.28 -0.48", "C -2.69 0.08 -0.06", "C -1.76 -2.08 -0.46", "H -2.65 1.14 -0.27", "H -2.69 -0.10 1.02", "H -3.61 -0.32 -0.48", "H -0.99 -2.68 -0.93", "H -2.72 -2.38 -0.87", "H -1.77 -2.28 0.62", "O -1.90 1.53 -2.36", "O -1.90 0.77 -4.69", "O 0.01 -0.65 -3.11", "O -3.78 -0.69 -2.97", "O -1.88 -2.10 -3.79", "O 0.01 -3.68 -2.46", "O 1.93 1.53 -2.37", "O -3.79 -3.68 -2.41", "O 3.81 -3.68 -2.41", "Ti 1.89 -0.16 -3.07", "O -7.53 -0.69 -2.96", "O 0.01 3.00 -3.80", "Ti -1.89 2.61 -3.83", "O 1.90 -2.10 -3.79", "Ti 0.01 -2.48 -3.90", "Ti -3.76 -2.50 -3.83", "Ti 3.78 -2.50 -3.83", "O -5.65 1.44 -2.37", "Ti 1.90 2.61 -3.83", "Ti -5.65 -0.17 -3.25", "O 1.90 -5.77 -3.07", "Ti 0.01 -5.29 -3.32", "O -1.88 -5.77 -3.06"]}, "run_times": ["the ground state of a slab in VASP, in PBEsol and then r²SCAN and then HSE06, with its answer to a field (171 atoms): 4,489 s on 16 vCPUs (AMD EPYC).", "a core hole of a slab in VASP, in PBEsol and then r²SCAN and then HSE06, 5 runs (171 atoms): 2,771 to 3,674 s each on 16 vCPUs (AMD EPYC)."]}